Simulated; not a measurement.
{"material": "amorphous Be₀.₆Zr₀.₄O₁.₄ on InP", "family": "amorphous insulators on silicon, germanium and other cubic channels", "design": {"channel": "InP", "host": "Be", "guest": "Zr", "share": 0.4, "nitrogen": 0}, "what": "one periodic stack of amorphous Be₀.₆Zr₀.₄O₁.₄ and InP(001), with two interfaces", "formula": "Be42In48Zr28O110P40", "method": "A stack is periodic, with two abrupt interfaces on InP(001), and has no native oxide, interlayer, hydrogen or fixed charge. Both of the channel's faces end in In. The insulator has just enough extra anions to take the electrons of the faces' cut bonds. The insulator was melted and quenched between the faces by the learned potential PET-MAD, with every mass set to 25 u, under restraints that keep the channel whole, its back bonds free of anions, the anions apart and the film unpolarised. Then r²SCAN relaxed it for up to about eight steps at one k-point, with the channel's inner planes held, and lined up the two sides by the potentials at their atoms. The insulator's edges are medians over 6 cells of the glass alone, which PET-MAD quenched and r²SCAN relaxed. They are from PBE0 with 1/ε∞ of exact exchange, in one snapshot of PET-MAD's zero-point and 300 K vibrations. The channel's edges are HSE06's at r²SCAN's lattice, with the valence edge raised as spin–orbit coupling raises r²SCAN's. The code is our DFT code, but for the channel's lattice and spin–orbit shift and the glass's ε∞, which are VASP's.", "check_against_measurements": {"summary": "This method failed its check, against internal photoemission from one group on 12 channels and photoemission from seven groups on silicon. Between channels, a change in the insulator's conduction edge over the channel's valence edge was 0.68 eV off (root mean square), where 0.5 was allowed and predicting no change gives 0.70. A change of insulator was 0.69 eV off for electrons, against 0.64, and 0.87 for holes, against 0.92. Without silica, both were about twice as far off as predicting no change. Against internal photoemission, the conduction edges of insulators other than silica lay 0.5 eV too low on silicon, on average, and 0.5 eV too high on germanium. Barriers for holes were 0.7 eV too high on average, and Al₂O₃'s and HfO₂'s on silicon 0.9 to 2.3 eV too high. Nine of the alloy channels weren't compared, SiGe among them. The channel's gap, which the barrier for electrons subtracts, is unchecked, as are the density, the permittivity and the bonds.", "properties": {}}, "caveats": ["The potential feels no long-range field, and it sets where the ions near the interface end up, and so the interface's dipole. Melting eight pairs again in r²SCAN moved their mean barriers by up to 0.7 eV, and the standard errors leave that out.", "A stack has a gap if r²SCAN gives it over 0.3 eV at its one k-point. The others are averaged in, and the mean is unsound if they are the majority.", "By our own rule, a cell is partly crystallised if its cations' strongest Bragg peak is over half a perfect crystal's. Glassy ones have 0.15 to 0.4 of it, and some lie between.", "The hybrid's gaps of these glasses can miss those of real films by about 2 eV either way. Silica's is 9.9 eV against a measured 8.9 (Afanas'ev and Stesmans, 2000)."], "this_stack": {"electron_barrier_ev": 2.545, "hole_barrier_ev": 2.572, "r2scan_gap_at_one_k_point_ev": 1.548}, "mean_of_all_stacks": {"electron_barrier_ev": 2.793, "hole_barrier_ev": 2.324, "percent_with_a_gap": 100.0}, "partly_crystallised": false, "strongest_bragg_peak_of_the_cations": 0.199, "mean_atom_of_the_channel_faces": {"bonds_to_insulator_anions": 2.312, "bonds_to_insulator_cations": 0.062, "bonds_along_the_face": 0.0, "share_with_under_four_bonds": 0.0}, "largest_force_left_ev_angstrom": 0.119, "quench_ps": 14.1, "structure_from_learned_potential": {"lattice_angstrom": [[11.81, 0.0, 0.0], [0.0, 11.81, 0.0], [0.0, 0.0, 31.542]], "sites_fractional": [["In", 0.0482, 0.0372, 0.4744], ["In", 0.2714, 0.2585, 0.4759], ["In", 0.9929, 0.5283, 0.4799], ["In", 0.2354, 0.724, 0.4617], ["In", 0.5215, 0.0317, 0.4576], ["In", 0.754, 0.2595, 0.4738], ["In", 0.494, 0.4848, 0.4818], ["In", 0.7509, 0.7089, 0.4661], ["P", 0.129, 0.3839, 0.4319], ["P", 0.3695, 0.1311, 0.419], ["P", 0.1249, 0.8795, 0.4243], ["P", 0.3851, 0.6154, 0.4227], ["P", 0.6238, 0.376, 0.4219], ["P", 0.8896, 0.1323, 0.427], ["P", 0.6399, 0.8725, 0.4241], ["P", 0.8875, 0.6182, 0.4154], ["In", 0.0071, 0.2598, 0.3784], ["In", 0.2495, 0.9985, 0.374], ["In", 0.0029, 0.7567, 0.3735], ["In", 0.2492, 0.497, 0.377], ["In", 0.5044, 0.2554, 0.3742], ["In", 0.7629, 0.0065, 0.377], ["In", 0.5031, 0.7511, 0.3762], ["In", 0.7465, 0.4946, 0.3742], ["P", 0.125, 0.125, 0.3276], ["P", 0.375, 0.375, 0.3276], ["P", 0.125, 0.625, 0.3276], ["P", 0.375, 0.875, 0.3276], ["P", 0.625, 0.125, 0.3276], ["P", 0.875, 0.375, 0.3276], ["P", 0.625, 0.625, 0.3276], ["P", 0.875, 0.875, 0.3276], ["In", 0.0, 0.0, 0.2808], ["In", 0.25, 0.25, 0.2808], ["In", 0.0, 0.5, 0.2808], ["In", 0.25, 0.75, 0.2808], ["In", 0.5, 0.0, 0.2808], ["In", 0.75, 0.25, 0.2808], ["In", 0.5, 0.5, 0.2808], ["In", 0.75, 0.75, 0.2808], ["P", 0.125, 0.375, 0.234], ["P", 0.375, 0.125, 0.234], ["P", 0.125, 0.875, 0.234], ["P", 0.375, 0.625, 0.234], ["P", 0.625, 0.375, 0.234], ["P", 0.875, 0.125, 0.234], ["P", 0.625, 0.875, 0.234], ["P", 0.875, 0.625, 0.234], ["In", 0.0, 0.25, 0.1872], ["In", 0.25, 0.0, 0.1872], ["In", 0.0, 0.75, 0.1872], ["In", 0.25, 0.5, 0.1872], ["In", 0.5, 0.25, 0.1872], ["In", 0.75, 0.0, 0.1872], ["In", 0.5, 0.75, 0.1872], ["In", 0.75, 0.5, 0.1872], ["P", 0.125, 0.125, 0.1404], ["P", 0.375, 0.375, 0.1404], ["P", 0.125, 0.625, 0.1404], ["P", 0.375, 0.875, 0.1404], ["P", 0.625, 0.125, 0.1404], ["P", 0.875, 0.375, 0.1404], ["P", 0.625, 0.625, 0.1404], ["P", 0.875, 0.875, 0.1404], ["In", 0.0053, 0.9946, 0.0924], ["In", 0.2549, 0.2445, 0.0932], ["In", 0.0075, 0.4885, 0.0925], ["In", 0.2507, 0.7513, 0.0933], ["In", 0.4998, 0.9998, 0.0923], ["In", 0.754, 0.2479, 0.0912], ["In", 0.5013, 0.4999, 0.0936], ["In", 0.7533, 0.7472, 0.0953], ["P", 0.1396, 0.3644, 0.043], ["P", 0.3674, 0.1168, 0.0424], ["P", 0.1285, 0.872, 0.0419], ["P", 0.3842, 0.635, 0.0485], ["P", 0.6179, 0.3691, 0.0449], ["P", 0.8929, 0.1259, 0.0444], ["P", 0.6285, 0.8691, 0.0481], ["P", 0.874, 0.6179, 0.0494], ["In", 0.0349, 0.2255, 0.9926], ["In", 0.2439, 0.9995, 0.9883], ["In", 0.036, 0.704, 0.0061], ["In", 0.2823, 0.4909, 0.0031], ["In", 0.5071, 0.2275, 0.9981], ["In", 0.7538, 0.9983, 0.0063], ["In", 0.4914, 0.7689, 0.9969], ["In", 0.7196, 0.5246, 0.005], ["O", 0.561, 0.8076, 0.8497], ["Zr", 0.1163, 0.5853, 0.9165], ["Zr", 0.0261, 0.3386, 0.8848], ["O", 0.3736, 0.5697, 0.5249], ["Be", 0.2383, 0.3387, 0.5916], ["O", 0.4416, 0.8102, 0.6076], ["O", 0.9129, 0.0013, 0.7923], ["O", 0.8589, 0.6299, 0.5139], ["O", 0.1723, 0.1368, 0.5088], ["Zr", 0.0738, 0.349, 0.7791], ["Zr", 0.8512, 0.6191, 0.9072], ["O", 0.369, 0.8891, 0.9658], ["Zr", 0.2826, 0.8987, 0.7949], ["Be", 0.28, 0.0972, 0.8679], ["Zr", 0.6865, 0.8491, 0.8969], ["Zr", 0.6736, 0.5415, 0.6423], ["Be", 0.065, 0.7414, 0.7804], ["O", 0.5278, 0.9844, 0.65], ["Be", 0.8988, 0.7434, 0.836], ["O", 0.1241, 0.1054, 0.9562], ["Be", 0.1914, 0.117, 0.5586], ["O", 0.51, 0.2143, 0.9331], ["Zr", 0.6424, 0.0852, 0.5511], ["Be", 0.8338, 0.364, 0.9404], ["O", 0.2347, 0.2515, 0.7683], ["Be", 0.5466, 0.8653, 0.8047], ["Be", 0.2453, 0.1281, 0.7807], ["Zr", 0.8705, 0.1235, 0.6353], ["O", 0.1706, 0.5266, 0.65], ["Zr", 0.4237, 0.8811, 0.7079], ["Be", 0.6858, 0.7919, 0.67], ["Be", 0.2429, 0.5431, 0.5386], ["O", 0.5822, 0.6093, 0.9774], ["O", 0.9976, 0.5135, 0.7826], ["O", 0.3805, 0.4063, 0.8039], ["Zr", 0.024, 0.0358, 0.7362], ["Zr", 0.7529, 0.4958, 0.53], ["O", 0.4397, 0.8507, 0.7757], ["Be", 0.8927, 0.2314, 0.7364], ["Be", 0.3574, 0.3062, 0.7692], ["Zr", 0.7824, 0.3891, 0.7839], ["O", 0.2009, 0.4459, 0.5684], ["Be", 0.4302, 0.1753, 0.8955], ["O", 0.7063, 0.0057, 0.7444], ["O", 0.5678, 0.8057, 0.698], ["Be", 0.9074, 0.1135, 0.5473], ["Be", 0.989, 0.7102, 0.5958], ["Be", 0.5811, 0.8669, 0.5411], ["Zr", 0.671, 0.1411, 0.9222], ["O", 0.9456, 0.1817, 0.5865], ["O", 0.5575, 0.0123, 0.8049], ["O", 0.0515, 0.7993, 0.567], ["O", 0.5381, 0.569, 0.8084], ["O", 0.573, 0.834, 0.9423], ["O", 0.1795, 0.0237, 0.7624], ["O", 0.0991, 0.8036, 0.6638], ["Zr", 0.5044, 0.5642, 0.9222], ["Be", 0.1586, 0.554, 0.6001], ["O", 0.965, 0.0042, 0.5299], ["Be", 0.539, 0.2764, 0.7371], ["O", 0.9942, 0.7331, 0.8697], ["Be", 0.3397, 0.2227, 0.6263], ["Zr", 0.9628, 0.7368, 0.6889], ["O", 0.9807, 0.5669, 0.6969], ["Be", 0.6526, 0.9692, 0.6292], ["O", 0.9329, 0.7312, 0.7853], ["O", 0.9596, 0.3256, 0.947], ["Zr", 0.8078, 0.8758, 0.7688], ["O", 0.3837, 0.4736, 0.9507], ["Be", 0.2435, 0.6923, 0.73], ["Be", 0.2981, 0.703, 0.8851], ["O", 0.3169, 0.2358, 0.8772], ["O", 0.9531, 0.4086, 0.6479], ["O", 0.8291, 0.7919, 0.9247], ["O", 0.2324, 0.6544, 0.5785], ["O", 0.3754, 0.0483, 0.899], ["O", 0.4131, 0.368, 0.7236], ["Zr", 0.8835, 0.1468, 0.8262], ["Be", 0.459, 0.1179, 0.8095], ["Be", 0.0296, 0.5172, 0.6449], ["Zr", 0.1498, 0.949, 0.6402], ["O", 0.7906, 0.8288, 0.8359], ["Zr", 0.6016, 0.2574, 0.634], ["O", 0.2749, 0.8185, 0.7329], ["Be", 0.0605, 0.5503, 0.7389], ["O", 0.789, 0.1414, 0.5283], ["Zr", 0.2966, 0.4066, 0.8708], ["Be", 0.8521, 0.8723, 0.6272], ["O", 0.1306, 0.8245, 0.8082], ["Be", 0.8495, 0.3834, 0.6215], ["Zr", 0.4348, 0.892, 0.9039], ["O", 0.7747, 0.564, 0.7712], ["O", 0.6475, 0.1237, 0.9867], ["Zr", 0.269, 0.4448, 0.6884], ["O", 0.1464, 0.3632, 0.8367], ["O", 0.4742, 0.0336, 0.7266], ["O", 0.8963, 0.7488, 0.6302], ["O", 0.4158, 0.328, 0.5033], ["O", 0.7835, 0.9916, 0.9383], ["O", 0.6476, 0.7871, 0.7765], ["Be", 0.534, 0.2793, 0.5225], ["O", 0.7465, 0.9008, 0.6534], ["O", 0.7756, 0.4808, 0.5959], ["Be", 0.6124, 0.0678, 0.8462], ["O", 0.7906, 0.4886, 0.9463], ["O", 0.145, 0.4404, 0.731], ["Be", 0.7407, 0.5925, 0.7242], ["O", 0.941, 0.8851, 0.7241], ["O", 0.6993, 0.3905, 0.838], ["O", 0.7405, 0.1086, 0.8546], ["O", 0.159, 0.5943, 0.9798], ["O", 0.2624, 0.2048, 0.5848], ["O", 0.7579, 0.275, 0.9228], ["O", 0.5525, 0.2188, 0.5719], ["O", 0.7743, 0.2838, 0.6358], ["Be", 0.4265, 0.9263, 0.6279], ["O", 0.8625, 0.3981, 0.4987], ["O", 0.5252, 0.1791, 0.8528], ["O", 0.0271, 0.5892, 0.6025], ["O", 0.0028, 0.9466, 0.9129], ["O", 0.644, 0.5862, 0.4913], ["O", 0.5608, 0.4205, 0.6399], ["O", 0.6252, 0.3815, 0.5222], ["Be", 0.7355, 0.132, 0.7276], ["O", 0.7802, 0.2136, 0.7693], ["O", 0.7675, 0.7302, 0.7106], ["O", 0.9913, 0.1632, 0.8779], ["O", 0.4148, 0.6993, 0.9101], ["O", 0.7759, 0.5033, 0.6891], ["O", 0.589, 0.9957, 0.8891], ["O", 0.5929, 0.1716, 0.4933], ["Zr", 0.6671, 0.6636, 0.8257], ["O", 0.2536, 0.5808, 0.8717], ["O", 0.8355, 0.6158, 0.8405], ["O", 0.9754, 0.501, 0.8889], ["O", 0.1655, 0.4104, 0.9158], ["Be", 0.5058, 0.095, 0.6819], ["O", 0.3302, 0.0711, 0.8147], ["O", 0.6429, 0.7054, 0.6304], ["O", 0.5532, 0.7429, 0.5468], ["O", 0.5996, 0.6, 0.7211], ["O", 0.1411, 0.6167, 0.5069], ["O", 0.536, 0.9686, 0.5183], ["Zr", 0.3799, 0.7216, 0.5548], ["O", 0.1907, 0.7493, 0.9144], ["O", 0.3112, 0.8347, 0.8569], ["Zr", 0.476, 0.5161, 0.7529], ["Be", 0.628, 0.7324, 0.7308], ["O", 0.4455, 0.1832, 0.6509], ["O", 0.606, 0.3794, 0.7622], ["O", 0.9356, 0.9639, 0.6124], ["O", 0.9222, 0.323, 0.8242], ["O", 0.6134, 0.1923, 0.7027], ["O", 0.9752, 0.6519, 0.949], ["Be", 0.5758, 0.7807, 0.5971], ["O", 0.4704, 0.2207, 0.777], ["O", 0.9092, 0.3615, 0.7328], ["Be", 0.5809, 0.0224, 0.7563], ["O", 0.1179, 0.6732, 0.7433], ["Be", 0.0229, 0.9357, 0.5673], ["O", 0.6692, 0.6521, 0.8917], ["Be", 0.8869, 0.9114, 0.927], ["Be", 0.1528, 0.7323, 0.5464], ["Zr", 0.5405, 0.3445, 0.8279], ["O", 0.7021, 0.0938, 0.616], ["Be", 0.0687, 0.0671, 0.9058], ["O", 0.146, 0.0044, 0.5804], ["Be", 0.9036, 0.4473, 0.6927], ["O", 0.0032, 0.189, 0.7658], ["O", 0.6406, 0.91, 0.5817], ["Zr", 0.1145, 0.8544, 0.8748], ["O", 0.8641, 0.1338, 0.7033], ["O", 0.2894, 0.3397, 0.6389], ["Be", 0.8978, 0.5966, 0.7934], ["O", 0.2642, 0.8031, 0.5213], ["O", 0.3352, 0.5923, 0.7226], ["O", 0.1663, 0.0272, 0.873], ["O", 0.0749, 0.0631, 0.6764], ["O", 0.3173, 0.9414, 0.6557], ["O", 0.4771, 0.4336, 0.8782]]}, "structure_after_r2scan": {"lattice_angstrom": [[11.81, 0.0, 0.0], [0.0, 11.81, 0.0], [0.0, 0.0, 31.542]], "sites_fractional": [["In", 0.0408, 0.0377, 0.4737], ["In", 0.2632, 0.2574, 0.4753], ["In", 0.98, 0.5285, 0.4796], ["In", 0.2244, 0.7222, 0.4618], ["In", 0.5166, 0.0367, 0.4564], ["In", 0.7474, 0.2591, 0.473], ["In", 0.4822, 0.4897, 0.4832], ["In", 0.7427, 0.7097, 0.4653], ["P", 0.1227, 0.3854, 0.4323], ["P", 0.3632, 0.1334, 0.4179], ["P", 0.119, 0.8798, 0.4239], ["P", 0.3796, 0.6182, 0.4238], ["P", 0.6181, 0.3788, 0.4228], ["P", 0.8852, 0.1341, 0.4265], ["P", 0.6362, 0.8755, 0.4242], ["P", 0.8809, 0.619, 0.4148], ["In", 0.0062, 0.2596, 0.3783], ["In", 0.2473, 0.9961, 0.374], ["In", 0.0006, 0.7546, 0.3733], ["In", 0.2477, 0.4963, 0.3775], ["In", 0.5036, 0.2554, 0.3744], ["In", 0.7616, 0.0056, 0.3769], ["In", 0.5012, 0.7506, 0.3765], ["In", 0.7433, 0.4917, 0.3743], ["P", 0.125, 0.125, 0.3276], ["P", 0.375, 0.375, 0.3276], ["P", 0.125, 0.625, 0.3276], ["P", 0.375, 0.875, 0.3276], ["P", 0.625, 0.125, 0.3276], ["P", 0.875, 0.375, 0.3276], ["P", 0.625, 0.625, 0.3276], ["P", 0.875, 0.875, 0.3276], ["In", 0.0, 0.0, 0.2808], ["In", 0.25, 0.25, 0.2808], ["In", 0.0, 0.5, 0.2808], ["In", 0.25, 0.75, 0.2808], ["In", 0.5, 0.0, 0.2808], ["In", 0.75, 0.25, 0.2808], ["In", 0.5, 0.5, 0.2808], ["In", 0.75, 0.75, 0.2808], ["P", 0.125, 0.375, 0.234], ["P", 0.375, 0.125, 0.234], ["P", 0.125, 0.875, 0.234], ["P", 0.375, 0.625, 0.234], ["P", 0.625, 0.375, 0.234], ["P", 0.875, 0.125, 0.234], ["P", 0.625, 0.875, 0.234], ["P", 0.875, 0.625, 0.234], ["In", 0.0, 0.25, 0.1872], ["In", 0.25, 0.0, 0.1872], ["In", 0.0, 0.75, 0.1872], ["In", 0.25, 0.5, 0.1872], ["In", 0.5, 0.25, 0.1872], ["In", 0.75, 0.0, 0.1872], ["In", 0.5, 0.75, 0.1872], ["In", 0.75, 0.5, 0.1872], ["P", 0.125, 0.125, 0.1404], ["P", 0.375, 0.375, 0.1404], ["P", 0.125, 0.625, 0.1404], ["P", 0.375, 0.875, 0.1404], ["P", 0.625, 0.125, 0.1404], ["P", 0.875, 0.375, 0.1404], ["P", 0.625, 0.625, 0.1404], ["P", 0.875, 0.875, 0.1404], ["In", 0.0007, 0.9987, 0.0922], ["In", 0.2508, 0.2469, 0.0934], ["In", 0.0027, 0.4923, 0.0925], ["In", 0.2449, 0.7564, 0.0934], ["In", 0.4962, 0.0021, 0.092], ["In", 0.7502, 0.2511, 0.0912], ["In", 0.4979, 0.5034, 0.094], ["In", 0.7494, 0.7511, 0.0952], ["P", 0.1308, 0.3651, 0.0433], ["P", 0.3584, 0.1171, 0.0421], ["P", 0.1214, 0.8759, 0.041], ["P", 0.379, 0.64, 0.0493], ["P", 0.612, 0.3724, 0.0446], ["P", 0.8858, 0.1289, 0.0434], ["P", 0.6218, 0.8701, 0.0469], ["P", 0.8658, 0.619, 0.0489], ["In", 0.0239, 0.2312, 0.9912], ["In", 0.231, 0.0063, 0.9866], ["In", 0.0237, 0.7095, 0.0058], ["In", 0.2713, 0.4967, 0.0063], ["In", 0.4946, 0.234, 0.9986], ["In", 0.7422, 0.005, 0.0057], ["In", 0.4794, 0.7729, 0.9959], ["In", 0.7068, 0.5318, 0.0044], ["O", 0.5392, 0.8142, 0.85], ["Zr", 0.1016, 0.5839, 0.9187], ["Zr", 0.0046, 0.3436, 0.8844], ["O", 0.3573, 0.5722, 0.5264], ["Be", 0.215, 0.3407, 0.5927], ["O", 0.4206, 0.8177, 0.6085], ["O", 0.8883, 0.0085, 0.7913], ["O", 0.847, 0.6308, 0.5138], ["O", 0.164, 0.1356, 0.5083], ["Zr", 0.0488, 0.3557, 0.7784], ["Zr", 0.8352, 0.6262, 0.907], ["O", 0.3526, 0.8926, 0.9647], ["Zr", 0.2586, 0.9048, 0.795], ["Be", 0.2597, 0.1001, 0.8663], ["Zr", 0.6696, 0.8564, 0.8964], ["Zr", 0.6523, 0.5459, 0.6423], ["Be", 0.0408, 0.7477, 0.7803], ["O", 0.5097, 0.9925, 0.6494], ["Be", 0.8751, 0.7508, 0.835], ["O", 0.1112, 0.1118, 0.9537], ["Be", 0.1764, 0.118, 0.5582], ["O", 0.4895, 0.2153, 0.9332], ["Zr", 0.6302, 0.0872, 0.5507], ["Be", 0.8147, 0.3687, 0.9408], ["O", 0.213, 0.257, 0.7662], ["Be", 0.5237, 0.8712, 0.8047], ["Be", 0.2226, 0.1332, 0.7783], ["Zr", 0.8599, 0.1282, 0.6352], ["O", 0.1506, 0.5329, 0.6505], ["Zr", 0.4007, 0.8862, 0.7082], ["Be", 0.6633, 0.7951, 0.6698], ["Be", 0.2268, 0.5453, 0.5397], ["O", 0.5699, 0.6143, 0.976], ["O", 0.9742, 0.5217, 0.7824], ["O", 0.3577, 0.4108, 0.8031], ["Zr", 0.9978, 0.0428, 0.7355], ["Zr", 0.7405, 0.4983, 0.5304], ["O", 0.4162, 0.858, 0.7761], ["Be", 0.8682, 0.2377, 0.737], ["Be", 0.3358, 0.311, 0.7682], ["Zr", 0.7581, 0.3949, 0.7837], ["O", 0.1809, 0.4484, 0.5691], ["Be", 0.4091, 0.1779, 0.8954], ["O", 0.6826, 0.0121, 0.7437], ["O", 0.5447, 0.8106, 0.6981], ["Be", 0.8962, 0.1142, 0.5471], ["Be", 0.9683, 0.7128, 0.5952], ["Be", 0.5624, 0.8706, 0.5408], ["Zr", 0.6517, 0.1465, 0.922], ["O", 0.935, 0.1839, 0.5862], ["O", 0.5354, 0.0183, 0.8045], ["O", 0.0312, 0.7996, 0.5656], ["O", 0.5153, 0.5741, 0.8085], ["O", 0.5556, 0.8396, 0.9412], ["O", 0.1558, 0.03, 0.7598], ["O", 0.0771, 0.8141, 0.6637], ["Zr", 0.4851, 0.5663, 0.9228], ["Be", 0.1373, 0.5569, 0.6005], ["O", 0.9545, 0.0068, 0.5286], ["Be", 0.5181, 0.282, 0.7367], ["O", 0.9696, 0.7438, 0.8684], ["Be", 0.3192, 0.227, 0.6269], ["Zr", 0.9412, 0.7444, 0.6887], ["O", 0.9576, 0.574, 0.6963], ["Be", 0.6348, 0.9743, 0.6292], ["O", 0.9086, 0.7381, 0.7845], ["O", 0.9408, 0.3301, 0.9468], ["Zr", 0.7829, 0.8824, 0.7684], ["O", 0.3733, 0.4763, 0.9545], ["Be", 0.2201, 0.6968, 0.7302], ["Be", 0.2787, 0.7058, 0.8858], ["O", 0.2963, 0.2381, 0.8758], ["O", 0.9338, 0.4132, 0.6489], ["O", 0.8103, 0.7975, 0.9254], ["O", 0.2112, 0.656, 0.5786], ["O", 0.3549, 0.0509, 0.8974], ["O", 0.391, 0.3745, 0.7231], ["Zr", 0.8621, 0.153, 0.8263], ["Be", 0.4365, 0.1237, 0.809], ["Be", 0.0084, 0.5231, 0.6459], ["Zr", 0.13, 0.9587, 0.6407], ["O", 0.7677, 0.8358, 0.8354], ["Zr", 0.5855, 0.2588, 0.633], ["O", 0.2524, 0.8225, 0.7329], ["Be", 0.0364, 0.5579, 0.7388], ["O", 0.7779, 0.1421, 0.5283], ["Zr", 0.274, 0.4083, 0.8682], ["Be", 0.8296, 0.8754, 0.6258], ["O", 0.1073, 0.8304, 0.8079], ["Be", 0.8307, 0.3892, 0.6221], ["Zr", 0.4166, 0.8946, 0.903], ["O", 0.7509, 0.5695, 0.7712], ["O", 0.6339, 0.1289, 0.9862], ["Zr", 0.2446, 0.4479, 0.6894], ["O", 0.1231, 0.3674, 0.8355], ["O", 0.4518, 0.0395, 0.7259], ["O", 0.8761, 0.7528, 0.6296], ["O", 0.4052, 0.33, 0.5023], ["O", 0.7657, 0.9977, 0.9368], ["O", 0.624, 0.7925, 0.7765], ["Be", 0.5227, 0.2833, 0.5222], ["O", 0.7259, 0.9023, 0.6532], ["O", 0.7582, 0.4871, 0.5968], ["Be", 0.5907, 0.0738, 0.8459], ["O", 0.7761, 0.4946, 0.9455], ["O", 0.119, 0.4477, 0.731], ["Be", 0.7167, 0.5965, 0.7242], ["O", 0.9155, 0.8919, 0.7235], ["O", 0.6754, 0.3971, 0.8377], ["O", 0.7187, 0.1152, 0.8537], ["O", 0.1438, 0.5935, 0.9812], ["O", 0.2437, 0.2077, 0.585], ["O", 0.7378, 0.2821, 0.9219], ["O", 0.5387, 0.2203, 0.5711], ["O", 0.7583, 0.2864, 0.6344], ["Be", 0.4074, 0.9346, 0.6284], ["O", 0.8496, 0.3993, 0.4989], ["O", 0.5034, 0.1841, 0.8522], ["O", 0.0064, 0.5921, 0.6029], ["O", 0.9857, 0.9518, 0.9137], ["O", 0.6334, 0.5906, 0.4908], ["O", 0.5434, 0.4216, 0.6379], ["O", 0.6092, 0.3891, 0.5237], ["Be", 0.7122, 0.1385, 0.7269], ["O", 0.7569, 0.2201, 0.7691], ["O", 0.7432, 0.7333, 0.7103], ["O", 0.972, 0.1675, 0.8772], ["O", 0.3953, 0.7024, 0.9109], ["O", 0.7526, 0.506, 0.6896], ["O", 0.5698, 0.002, 0.8887], ["O", 0.5844, 0.1768, 0.4929], ["Zr", 0.6442, 0.6682, 0.8262], ["O", 0.2366, 0.5817, 0.8726], ["O", 0.8147, 0.6229, 0.8401], ["O", 0.9598, 0.5079, 0.8888], ["O", 0.1473, 0.4092, 0.9151], ["Be", 0.4849, 0.1008, 0.6816], ["O", 0.3073, 0.0772, 0.8127], ["O", 0.6199, 0.7095, 0.6303], ["O", 0.5317, 0.7475, 0.547], ["O", 0.5762, 0.6048, 0.721], ["O", 0.1264, 0.6184, 0.5063], ["O", 0.5245, 0.9728, 0.5168], ["Zr", 0.3597, 0.7249, 0.5563], ["O", 0.17, 0.7492, 0.9143], ["O", 0.2893, 0.8366, 0.8566], ["Zr", 0.4526, 0.5218, 0.7531], ["Be", 0.6049, 0.7369, 0.7309], ["O", 0.4263, 0.1897, 0.6505], ["O", 0.5839, 0.3855, 0.7616], ["O", 0.9118, 0.9664, 0.6096], ["O", 0.8987, 0.3294, 0.8244], ["O", 0.5926, 0.1982, 0.7028], ["O", 0.9617, 0.6581, 0.9483], ["Be", 0.5542, 0.7867, 0.5973], ["O", 0.4486, 0.2267, 0.7765], ["O", 0.8863, 0.3677, 0.7331], ["Be", 0.5576, 0.0293, 0.756], ["O", 0.0935, 0.6806, 0.7428], ["Be", 0.0049, 0.9354, 0.5665], ["O", 0.6509, 0.6585, 0.8913], ["Be", 0.8692, 0.9168, 0.9272], ["Be", 0.1335, 0.7321, 0.5455], ["Zr", 0.5178, 0.3494, 0.828], ["O", 0.6885, 0.0958, 0.6157], ["Be", 0.0515, 0.0715, 0.9048], ["O", 0.1295, 0.0055, 0.5805], ["Be", 0.8809, 0.4531, 0.693], ["O", 0.9798, 0.1956, 0.7656], ["O", 0.6206, 0.9129, 0.5819], ["Zr", 0.094, 0.857, 0.8754], ["O", 0.8401, 0.1415, 0.7036], ["O", 0.2625, 0.3403, 0.6404], ["Be", 0.8739, 0.6034, 0.7931], ["O", 0.247, 0.8044, 0.5212], ["O", 0.3112, 0.5968, 0.723], ["O", 0.1458, 0.0299, 0.8707], ["O", 0.0399, 0.0723, 0.6737], ["O", 0.2973, 0.9516, 0.6561], ["O", 0.4532, 0.4367, 0.8777]]}, "definitions": "The barrier for holes is the channel's valence edge less the insulator's, and that for electrons is the insulator's conduction edge less the channel's. By our own rule, the glass's valence edge passes over one filled level for every 20 anions, which in oxides usually puts it 0.2 to 0.7 eV under the highest, and with nitrogen can put it further. Its conduction edge passes over up to as many empty levels that are spread over fewer than ten atoms.", "run_times": ["r²SCAN and HSE06 on the channel's crystal in our DFT code (8 atoms): 28 s on 16 vCPUs (AMD EPYC).", "melt, quench and vibrations of the glass with PET-MAD, 6 runs (120 atoms): 2,564 to 3,360 s each on 4 vCPUs (AMD EPYC).", "r²SCAN relaxation of the glass in our DFT code, 6 runs (120 atoms): 174 to 343 s each on 16 vCPUs (AMD EPYC, Intel Xeon).", "levels of the glass in our DFT code, once with HSE06 and twice with dielectric-dependent PBE0, 6 runs (120 atoms): 174 to 747 s each on 16 vCPUs (AMD EPYC, Intel Xeon).", "melt and quench of the insulator on the channel with PET-MAD, 10 runs (268 atoms): 1,334 to 3,686 s each on 16 vCPUs (AMD EPYC).", "r²SCAN relaxation of the stack in our DFT code, 10 runs (268 atoms): 171 to 715 s each on 16 vCPUs (AMD EPYC, Intel Xeon)."]}